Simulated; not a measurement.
{"formula": "HfCoSb", "space_group": "F-43m", "property": "relaxed structure and ground state", "method": {"name": "rev-vdW-DF2", "program": "VASP 6.6.1", "in_general": "The crystal is relaxed with density functional theory in VASP, a plane-wave PAW code, using rev-vdW-DF2, a nonlocal van der Waals functional, with spin. DFT starts from a learned potential's guess (PET-MAD or PET-OMat) where that lies near the starting structure, and from the starting structure too where the guess goes far. A few collinear magnetic orders are tried wherever a moment survives, and the relaxation keeps the starting symmetry unless such an order lowers it. All this is at 0 K, for perfectly ordered crystals, without zero-point energy, spin–orbit coupling or a Hubbard U. VASP gives the energies, forces and stresses, and our own optimiser moves the atoms and the cell, with the stress corrected for the finite cutoff."}, "structure": {"cell": {"a": 6.032}, "sites": [["Hf", "4a", 0, 0, 0], ["Co", "4c", 0.25, 0.25, 0.25], ["Sb", "4b", 0.5, 0.5, 0.5]], "relaxed_in": "rev-vdW-DF2", "starting_structure": "a calculated one from the Open Quantum Materials Database", "before_relaxation": {"space_group": "F-43m", "cell": {"a": 6.026}, "sites": [["Hf", "4a", 0, 0, 0], ["Co", "4c", 0.25, 0.25, 0.25], ["Sb", "4b", 0.5, 0.5, 0.5]]}}, "values": {"volume_Å3_per_atom": 18.29, "density_g_per_cm3": 10.87, "formation_energy_eV_per_atom": -0.701, "band_gap_eV": 1.13, "least_direct_gap_eV": 1.88, "magnetic_order": "none"}, "notes_on_the_results": {"notes": ["Relaxed HfCoSb: space group F-43m, 3 atoms in the primitive cell, 18.29 Å³ per atom, 10.87 g/cm³", "Neighbours: Hf has 4 Co at 2.61 Å and 6 Sb at 3.02 Å. Co has 4 Hf at 2.61 Å and 4 Sb at 2.61 Å. Sb has 4 Co at 2.61 Å and 6 Hf at 3.02 Å.", "Formation energy: −0.701 eV per atom, from hcp Hf (space group P6_3/mmc), ferromagnetic hcp Co (space group P6_3/mmc) and rhombohedral Sb (space group R-3m).", "Magnetism: no moments survive from a start with parallel spins.", "Band gap (rev-vdW-DF2): 1.13 eV, indirect, from L to X. The least direct gap is 1.88 eV, at a point near k = (0.99, 0.11, 0). Here k is in the reciprocal axes of the conventional cell."]}, "run_times": {"this_calculation": ["The learned potential PET-OMat, first guess at the structure, which DFT may not use (3 atoms): 12 s on 4 vCPUs (AMD EPYC).", "VASP, rev-vdW-DF2 single point, 2 runs (3 atoms): 19 s (7×7×7 k-mesh) and 30 s (5×5×5 k-mesh, spin-polarised, light settings) on 16 vCPUs (AMD EPYC).", "The learned potential PET-OMat, finite-difference Hessian to precondition DFT's relaxation (3 atoms): 9 s on 4 vCPUs (AMD EPYC).", "VASP, rev-vdW-DF2 relaxation (3 atoms, 5×5×5 k-mesh, 3 steps): 37 s on 16 vCPUs (AMD EPYC).", "VASP, rev-vdW-DF2 single point with band energies (3 atoms, 6×6×6 k-mesh, bands at 133 k-points): 60 s on 16 vCPUs (AMD EPYC).", "Together these used 40 vCPU-minutes."]}}